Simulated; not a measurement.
{"formula": "Bi6WO12", "space_group": "R-3", "property": "point defect", "of": {"defect": "interstitial Bi"}, "method": {"name": "DD-RSH-CAM supercell at one k-point, with the atoms held where r²SCAN+rVV10 left them after a search in PBEsol, and corrected for its size", "program": "VASP 6.6.1, with our DFT code for the band gap and the permittivities, and pydefect 0.10.1 for the correction"}, "notes": ["Charges from +3 to −1 were calculated, in a supercell of 76 atoms whose images lie 10.4 Å apart. There, at one mean-value k-point, away from Γ, VASP relaxed 19 defect structures with PBEsol, and then, with r²SCAN+rVV10, the best at each charge that the defect held. A relaxation stops, often at its first step in the second functional, once it is predicted to gain under 4 meV more in the first or 8 meV in the second, and that gain is counted. One that runs out of steps may have up to 50 meV left. The size correction (after Kumagai and Oba) uses a static permittivity of 37 to 82 by axis.", "The search stops at a charge of +3, though the defect has more electrons to lose. So a level may be missing where the Fermi level is low.", "Only its likeliest places were calculated, so a lower one may have been missed. Only the nearest neighbours are listed, so longer bonds may be left out.", "The remaining notes are on the crystal's structure and ground state.", "Without spin–orbit coupling, a wide gap in r²SCAN+rVV10 of an oxide of Bi is typically within about 10% of the measured edge of absorption.", "With spin–orbit coupling a gap in r²SCAN+rVV10 is usually too narrow, so it needn't be nearer the real one than the gap without."], "caution": "Some of these results are doubtful; see the notes after them.", "structure": {"cell": {"a": 10.357, "c": 9.315}, "sites": [["Bi", "18f", 0.0474, 0.2407, 0.6582], ["W", "3a", 0, 0, 0], ["O", "18f", 0.0423, 0.1704, 0.8835], ["O", "18f", 0.0398, 0.2012, 0.3869]], "relaxed_in": "r²SCAN+rVV10", "starting_structure": "a calculated one from the Alexandria database"}, "values": {"host_band_gap_eV": 3.84, "stable_charges": null, "transition_levels": [{"charges": "+3/+1", "above_valence_band_eV": 2.43, "below_conduction_band_eV": 1.41}, {"charges": "+1/-1", "above_valence_band_eV": 2.68, "below_conduction_band_eV": 1.16}]}, "ground_state": {"method": "r²SCAN+rVV10", "program": "our DFT code", "energy_above_hull_meV_per_atom": 16, "magnetic_order": "none"}, "notes_on_the_results": {"notes": ["VASP then ran DD-RSH-CAM on five of the defect's structures and on the perfect cell, with the atoms held. Those are the states that were stable in r²SCAN or might become so, and the hybrid hasn't tested any other charge. The valence-band top is the perfect cell's highest level, moved by r²SCAN's step from its k-point to the true top, and the gap of 3.8 eV is DD-RSH-CAM's by our DFT code. These values leave out spin–orbit coupling, which narrows the ground state's gap by 0.53 eV. DD-RSH-CAM's share of exact exchange falls from 100% at short range to 16% at long range, which is the inverse of the crystal's electronic permittivity, and is half way between at 0.4 Å. Where a band edge is made of d levels whose shell isn't full, DD-RSH-CAM's gap can be far too wide: by 1 to 3 eV in the monoxides from MnO to NiO (Liu et al., 2020, J. Phys.: Condens. Matter 32, 015502). In our tests it is 0.7 eV too wide in TiO₂, whose shell is empty, and in LiCoO₂, whose cobalt has no moment, it is 6.5 eV where HSE06 gives 4.2.", "The study in r²SCAN has these doubts. A separate search, for the crystal's doping limits, found this defect lower, with a formation energy at the valence-band top of −3.48 eV at a charge of +5. So which charges are stable isn't settled, nor is any level or energy that this undercuts. The hybrid ran only on its structures, so a level beside a charge of +5 isn't settled here either.", "As the Fermi level rises through the gap, the defect's charge seems to go from +3 to +1, then −1. (+3/+1) lies 2.43 eV above the valence-band top and 1.41 eV below the conduction-band bottom. It takes more than one electron at once (negative U), and there the charge +2 lies 0.63 eV higher. (+1/−1) lies 2.68 eV above the valence-band top and 1.16 eV below the conduction-band bottom. It takes more than one electron at once (negative U), and there the charge 0 lies 0.90 eV higher.", "Counting from the valence-band top, the study from r²SCAN+rVV10's energies, in HSE06's gap of 3.3 eV, has (+3/+1) at 1.94 eV; (+1/−1) at 2.29 eV. That puts (+3/+1) 1.38 eV and (+1/−1) 1.03 eV below HSE06's conduction-band bottom.", "At a charge of +3, it has 4 O at 2.14 to 2.53 Å. At a charge of +1, it has 4 O at 2.23 to 2.47 Å, and one Bi atom has moved 1.2 Å away from it. At a charge of −1, it has 2 O at 2.24 to 2.30 Å, and one O atom has moved 1.4 Å off its site.", "At a charge of +1, DD-RSH-CAM leaves a force of 0.8 eV/Å, net of any in the perfect cell, on an atom, so that state might gain up to some tenths of an eV by relaxing."], "on_the_method": {"known_error": "This sort of defect wasn't checked systematically, but donors' levels deeper than 0.1 eV were 0.4 eV from measured ones on average, and anion vacancies' 0.2 eV."}}, "run_times": {"this_property": ["Our DFT code, r²SCAN DFPT permittivity and Born charges with their ground state (19 atoms, 4×4×4 k-mesh, further k-points of its own for the field's response): 32 s on 16 vCPUs (AMD EPYC).", "Our DFT code, RPA@r²SCAN dielectric matrix at one q-point with its ground state (19 atoms, 4 k-points, 1,203 empty bands, 150 eV screening cutoff): 26 s on 16 vCPUs (AMD EPYC).", "Our DFT code, DD-RSH-CAM single point (19 atoms, 54 k-points): 69 s on 16 vCPUs (AMD EPYC).", "Our DFT code, DD-RSH-CAM's screened stand-in single point with band energies (19 atoms, 54 k-points, bands at 5 k-points): 2.7 min on 16 vCPUs (AMD EPYC).", "Our DFT code, r²SCAN single point, 2 runs (19 atoms): 6 s (54 k-points) and 16 s (162 k-points) on 4 vCPUs (Intel Xeon 6975P-C).", "Our DFT code, r²SCAN single point with band energies, 3 runs (19 atoms): from 12 s (54 k-points, bands at 40 k-points) to 15 s (54 k-points, bands at 47 k-points) on 4 vCPUs, summing to 39 s.", "Our DFT code, HSE06 single point with band energies (19 atoms, 54 k-points, bands at 3 k-points): 2.0 min on 16 vCPUs (AMD EPYC).", "Our DFT code, r²SCAN DFPT Γ-point phonons, permittivity and Born charges with their ground state (19 atoms, 4×4×4 k-mesh, further k-points of its own for the field's response): 67 s on 16 vCPUs (AMD EPYC).", "pydefect, finite-size charge corrections, 26 runs: 2 to 4 s each on 4 vCPUs (AMD EPYC), summing to 73 s.", "Its runs, timed or not, include those on the perfect crystal, and the semilocal search for the defect's structures."]}}